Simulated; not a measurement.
{"formula": "VMn2Fe", "space_group": "F-43m", "property": "optical response and colour of a metal", "method": {"name": "r²SCAN", "program": "dft", "known_error": "In our tests on 21 metals, its reflectance near 633 nm missed the measured one by 4 percentage points in the median, but by 19 to 28 in copper, TiN and AuAl₂, and in an earlier test by 38 in VN."}, "notes": ["The spectrum is that of independent particles, without local fields or spin–orbit coupling. The free electrons' damping isn't calculated, but taken as 0.1 eV. The transitions between bands are smeared by 0.1 eV, and their lifetimes, which would smooth peaks and dips, are left out.", "A reflectance is a flat surface's at normal incidence, and the colour is that of its mirror reflection in daylight. They and ε are means over polarisations. The film is free-standing and has that mean ε, and the sunlight is AM1.5G. The sphere is far smaller than the wavelength, and a value for a range is a mean over photon energy.", "These are the figures of the magnetic order that is given, and can change much with that order. The plasma energy and colour can be far off if the moments are false.", "The lowest plasmon is taken as the first energy at which ε₁ rises through zero with an ε₂ under 2, or under 5 if that zero is sharp. The strongest peak of energy loss can lie far higher. Over 8 eV ε₁ often grazes zero, so the plasmon can be many eV wide, and another zero could have counted. Its energy hasn't been tested against measurement.", "The remaining notes are on the crystal's structure and ground state.", "r²SCAN puts the magnetic metals Cr, Fe and Co too low in energy beside many of their compounds, so one that has been made can seem unstable, most of all where that element is among its competing phases.", "r²SCAN can give a metal moments that are too large, or that the real one lacks, and can choose the wrong order.", "r²SCAN's large moments on Mn made several metals' volumes over 5% too large in our tests."], "structure": {"cell": {"a": 6.035}, "sites": [["V", "4a", 0, 0, 0], ["Mn", "4b", 0.5, 0.5, 0.5], ["Mn", "4c", 0.25, 0.25, 0.25], ["Fe", "4d", 0.75, 0.75, 0.75]], "relaxed_in": "r²SCAN", "starting_structure": "a calculated one from the Open Quantum Materials Database"}, "values": {"unscreened_plasma_energy_of_free_electrons_eV": 5.11, "lowest_plasmon_eV": 8.82, "interband_onset_eV": null, "reflectance_percent": {"450 nm": 50, "550 nm": 49, "633 nm": 50, "650 nm": 49}, "permittivity_at_633_nm": {"ε1": 5.6, "ε2": 20}, "interband_ε2": {"0.5 eV": 42, "0.75 eV": 21, "1 eV": 11, "1.25 eV": 11, "1.5 eV": 15, "2 eV": 20, "3 eV": 16, "5 eV": 7.4}, "colour_CIELAB": {"L*": 76, "a*": 0, "b*": 0, "C*": 0}, "sunlight_absorbed_by_an_opaque_piece_percent": 45, "daylight_through_a_10_nm_film_percent": 23, "absorption_of_a_small_sphere_in_water_um2_per_um3": {"400 to 700 nm": 13, "700 to 1350 nm": 7.7}, "mean_interband_ε2_from_800_to_2500_nm": 16}, "ground_state": {"method": "r²SCAN", "program": "dft", "energy_above_hull_meV_per_atom": 121, "magnetic_order": "ferrimagnetic"}, "notes_on_the_results": {"notes": ["The mean ε₁ first rises through zero at 1.27 eV, but with an ε₂ of 13 that is too damped to count as a plasmon. The lowest zero that is sharp, or has little loss, is the plasmon at 8.82 eV.", "Up to 8 eV, the mean ε₂ of the transitions between bands has local peaks of 20 at 2.0 eV, 20 at 3.6 eV and 4.0 at 7.7 eV. It is already over 1 at 0.3 eV, the lowest energy that is looked at, so no onset is given. A clear window, in which it stays under 1 just above the plasmon, is looked for only where the plasmon lies under 5 eV.", "Between 0.5 and 5 eV, a small sphere of it in water absorbs with its most prominent peak at 1.21 eV, where its cross-section for each volume is 11 μm² per μm³ and ε is −2.9 + 12i. By 5 eV that cross-section has risen further, to 70. The sphere's plasmon needs ε₁ near −3.5 and a small ε₂."]}, "run_times": {"this_property": ["r²SCAN single point with independent-particle optics (4 atoms, 16×16×16 k-mesh, 73 bands, k·p interpolation between the k-points, spin-polarised): 2.1 min on 4 vCPUs (AMD EPYC)."]}}